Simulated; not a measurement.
{"title": "NH₃(g) + CH₃* → NH₂* + CH₄(g), at a surface Ga atom on otherwise H-covered In₀.₂₅Ga₀.₇₅N(0001)", "sort": "exchange with a surface group", "process": "epitaxy on In₀.₂₅Ga₀.₇₅N from the vapour, or its doping, pretreatment or contamination", "equation": "NH₃(g) + CH₃* → NH₂* + CH₄(g)", "surface": "H-covered In₀.₂₅Ga₀.₇₅N(0001): the face that ends in Ga. Three top atoms in four bear H, except at the reacting site. The site is two neighbouring top atoms (Ga and Ga), of which the first bears CH₃ and the second H. The step takes place at the first of those two atoms. In the equation, * marks a group on the surface.", "molecules": ["ammonia"], "series": [{"series": "exchange with a surface group, as the crystal changes (reaction: NH₃(g) + CH₃* → NH₂* + CH₄(g); face: (0001); cover of the other sites: H; other atom's group: H)", "what_changes": "the crystal", "here": "In₀.₂₅Ga₀.₇₅N, at a surface Ga atom, with one top atom in four uncovered"}, {"series": "exchange with a surface group, as the reaction changes (crystal: In₀.₂₅Ga₀.₇₅N; face: (0001); cover of the other sites: H; other atom's group: H; at a surface Ga atom, with one top atom in four uncovered)", "what_changes": "the reaction", "here": "NH₃(g) + CH₃* → NH₂* + CH₄(g)"}], "method": {"slab": "The slab has 8 atomic layers, and was built at the weighted mean of the r²SCAN+rVV10 lattice constants of GaN and InN. Its atoms are in one fixed random arrangement, apart from the site's, and other arrangements would give other values. Its lowest two layers are held, as is the underside's ending of H on three dangling bonds in four and BF₃ on the fourth. The top's reconstruction and cover were chosen, and weren't tested against others. For this record DFT relaxed all but the 45 held atoms of the slab's 129 (Ga₃₆In₁₂B₃CH₂₀N₄₈F₉), in a periodic cell of 11.32 by 11.32 Å at 120° (1.11 nm²) that is 27.5 Å high.", "dft": "Plane-wave PAW DFT in our DFT code, with a cutoff of 570 eV (around which the plane waves fade out), a 2×2 mesh of k-points shifted from Γ by 0.5 and 0.5 of a step, Gaussian smearing of 0.02 eV and a dipole correction. Each gas is one molecule in a box, at the same cutoff. Structures were converged on r²SCAN+rVV10's own forces, to 0.03 eV/Å unless a doubt says otherwise, by our optimiser, in which a learned potential only chooses the next point. Each energy is then a single point with a search for lower electronic states, magnetic ones included. The values in HSE06-D3(BJ), rev-vdW-DF2, RPBE and ωB97M-V are such single points on r²SCAN+rVV10's structures, and not those methods' own minima or saddles. RPBE has no dispersion term, so can put a state that dispersion binds, as it does a large adsorbed molecule, far too high.", "search": "Paths were searched with the potential PET-MAD (PET-MAD-S 1.6, learned from r²SCAN without spin), with D3(BJ) added. From 1 choice of reacting atoms it relaxed 95 poses with the bonds half made, tried to climb from 1 of them to saddles, and drove the bonds from 10 other starts, and found 11 paths, repeats included. One of the lowest paths was then tried in DFT. Each saddle has a negative curvature in DFT, and was followed down on both sides. A lower path, or another reaction altogether, may exist. Any barrier between the gas and the path's start wasn't searched for in DFT.", "zero_point_terms": "They are harmonic, from the vibrations of 12 atoms at and around the reacting bonds, with all the others held. Each is for r²SCAN+rVV10's own states, and needn't suit a method whose value is between others.", "warnings": "The optimiser's points go through the program's interface for dynamics, which can warn of a trajectory's energy whenever the search jumps to an unrelated structure. A real change of electronic state at a given structure shows against its single point, and is then listed as a doubt."}, "known_errors": ["This sort of step hasn't been checked against measurements. Where 17 of our saddles' energies from the gas were set against experiments, mostly for small molecules on silicon and metals, r²SCAN+rVV10 was off by 0.38 eV on average (70% of their mean size), and too low in 16. On the same structures the error was 0.30 eV (55%) in rev-vdW-DF2, 0.28 eV (51%) in RPBE.", "In 94 random steps of this kind, a second search with two to four times the tries found a path more than 0.1 eV lower, or one with no barrier, in 6, where barriers averaged 1.0 eV. Six slower ones hadn't ended, and neither search can find a mechanism that wasn't among its routes.", "On our structures, mostly of non-metals, VASP's single points repeated 133 of r²SCAN+rVV10's barriers to 0.008 eV on average (1% of their mean size), and 159 reaction energies to 0.012 eV (1%). A finer k-mesh moved such values by under 0.01 eV on average (under 1%), and by 0.17 eV at most.", "Energies are electronic ones, extrapolated to no smearing, with no zero-point, thermal or entropy terms and no spin–orbit coupling. They hold for this slab and coverage, and the slab's size wasn't varied for this case."], "reacting_bonds": {"site_and_mechanism": "the molecule's H atom bonds to the surface group's C atom, and the rest of the molecule stays on the surface", "bonds_to_form": ["H131–C126"], "bonds_to_break": ["N130–H131", "Ga6–C126"], "pairs_that_the_search_drew_together": ["N130–Ga6"]}, "outcome": "One saddle was found on the path.", "values": [{"quantity": "barrier", "definition": "The energy of the saddle less that of the path's start.", "eV": {"r²SCAN+rVV10": 1.46, "HSE06-D3(BJ)": 1.54, "rev-vdW-DF2": 1.41, "RPBE": 1.46, "ωB97M-V": 1.66}, "agreement": "The slab's 4 methods with dispersion span 0.25 eV, or 17% of r²SCAN+rVV10's value.", "zero_point_term_to_add_eV": {"r²SCAN+rVV10": -0.17}}, {"quantity": "saddle's energy from the gas", "definition": "The energy of the saddle less that of the reactants apart. It's negative where the saddle lies below the gas's level.", "eV": {"r²SCAN+rVV10": -0.31, "HSE06-D3(BJ)": -0.23, "rev-vdW-DF2": -0.14, "RPBE": 0.47, "ωB97M-V": -0.14}, "agreement": "The slab's 4 methods with dispersion agree on the sign, and span 0.17 eV, or 55% of r²SCAN+rVV10's value. RPBE, without dispersion, has the opposite sign to r²SCAN+rVV10.", "zero_point_term_to_add_eV": {"r²SCAN+rVV10": -0.03}}, {"quantity": "reverse barrier", "definition": "The energy of the saddle less that of the path's end.", "eV": {"r²SCAN+rVV10": 0.4, "HSE06-D3(BJ)": 0.43, "rev-vdW-DF2": 0.43, "RPBE": 0.6, "ωB97M-V": 0.58}, "agreement": "The slab's 4 methods with dispersion span 0.18 eV, or 45% of r²SCAN+rVV10's value.", "zero_point_term_to_add_eV": {"r²SCAN+rVV10": -0.07}}, {"quantity": "adsorption energy", "definition": "The energy of the path's start less that of the reactants apart. It's negative where the gas binds, before it reacts. Only places near the reacting sites were searched.", "eV": {"r²SCAN+rVV10": -1.77, "HSE06-D3(BJ)": -1.78, "rev-vdW-DF2": -1.55, "RPBE": -0.98, "ωB97M-V": -1.8}, "agreement": "The slab's 4 methods with dispersion agree on the sign, and span 0.25 eV, or 14% of r²SCAN+rVV10's value. RPBE, without dispersion, has the same sign as r²SCAN+rVV10.", "zero_point_term_to_add_eV": {"r²SCAN+rVV10": 0.14}}, {"quantity": "reaction energy", "definition": "The energy of the products apart less that of the reactants apart. It's negative where the step releases energy. The surface after was relaxed from this path's end, and may not be in its lowest form.", "eV": {"r²SCAN+rVV10": -0.42, "HSE06-D3(BJ)": -0.34, "rev-vdW-DF2": -0.37, "RPBE": -0.37, "ωB97M-V": -0.37}, "agreement": "The slab's 4 methods with dispersion agree on the sign, and span 0.08 eV, or 19% of r²SCAN+rVV10's value. RPBE, without dispersion, has the same sign as r²SCAN+rVV10.", "zero_point_term_to_add_eV": {"r²SCAN+rVV10": 0.0}}, {"quantity": "reaction energy to the lowest product found", "definition": "The same equation's energy, to the lowest product of a separate search over sites and conformers, which a learned potential proposed and DFT relaxed. No path to that product was calculated. This case's series take this value. In it Ga1 is bonded to N13, N16, N23 and N130; Ga6 is bonded to N16, N17, N20 and N130; N130 is bonded to H133, H132, Ga6 and Ga1.", "eV": {"r²SCAN+rVV10": -0.71, "HSE06-D3(BJ)": -0.63, "rev-vdW-DF2": -0.66, "RPBE": -0.56, "ωB97M-V": -0.64}, "agreement": "The slab's 4 methods with dispersion agree on the sign, and span 0.08 eV, or 11% of r²SCAN+rVV10's value. RPBE, without dispersion, has the same sign as r²SCAN+rVV10."}, {"quantity": "reaction energy before anything leaves", "definition": "The energy of the path's end less that of the reactants apart.", "eV": {"r²SCAN+rVV10": -0.71, "HSE06-D3(BJ)": -0.66, "rev-vdW-DF2": -0.57, "RPBE": -0.13, "ωB97M-V": -0.71}, "agreement": "The slab's 4 methods with dispersion agree on the sign, and span 0.14 eV, or 20% of r²SCAN+rVV10's value. RPBE, without dispersion, has the same sign as r²SCAN+rVV10.", "zero_point_term_to_add_eV": {"r²SCAN+rVV10": 0.03}}, {"quantity": "desorption energy of what leaves", "definition": "The energy of the products apart less that of the path's end. It includes the surface's relaxation afterwards, and no barrier to it was searched for.", "eV": {"r²SCAN+rVV10": 0.3, "HSE06-D3(BJ)": 0.32, "rev-vdW-DF2": 0.2, "RPBE": -0.25, "ωB97M-V": 0.34}, "agreement": "The slab's 4 methods with dispersion agree on the sign, and span 0.14 eV, or 47% of r²SCAN+rVV10's value. RPBE, without dispersion, has the opposite sign to r²SCAN+rVV10.", "zero_point_term_to_add_eV": {"r²SCAN+rVV10": -0.04}}], "rate_constants": {"about": "log₁₀ of rates in s⁻¹ over one saddle at one site, by harmonic transition-state theory. Each takes its method's energies, and r²SCAN+rVV10's quantum vibrations of the atoms that the zero-point terms cover, with those under 50 cm⁻¹ raised to that. The spread is that of the methods with dispersion. It isn't the whole error, since tunnelling, other paths, anharmonic motion and the other atoms' entropy are left out. None is given where a barrier is too low for the theory, or from a molecule that the method binds by under 3kT. They haven't been checked against measurements, and aren't rates of growth or etching.", "tables": [{"of": "From the gas over the saddle. It's for a free site and an ideal gas at 1 Torr, and holds while adsorbed molecules mostly desorb again. None is given where they would mostly fill the site.", "rates": [{"celsius": 700, "log10_per_second": {"r²SCAN+rVV10": 3.6, "HSE06-D3(BJ)": 3.2, "rev-vdW-DF2": 2.7, "RPBE": -0.4, "ωB97M-V": 2.7}, "spread_in_decades": 0.9}, {"celsius": 900, "log10_per_second": {"r²SCAN+rVV10": 3.4, "HSE06-D3(BJ)": 3.1, "rev-vdW-DF2": 2.7, "RPBE": 0.1, "ωB97M-V": 2.7}, "spread_in_decades": 0.7}, {"celsius": 1100, "log10_per_second": {"r²SCAN+rVV10": 3.3, "HSE06-D3(BJ)": 3.0, "rev-vdW-DF2": 2.7, "RPBE": 0.4, "ωB97M-V": 2.7}, "spread_in_decades": 0.6}]}, {"of": "From the path's start over the saddle. The molecule can desorb instead, so this doesn't rank gases by how readily they react.", "rates": [{"celsius": 700, "log10_per_second": {"r²SCAN+rVV10": 5.8, "HSE06-D3(BJ)": 5.4, "rev-vdW-DF2": 6.1, "RPBE": 5.8, "ωB97M-V": 4.7}, "spread_in_decades": 1.4}, {"celsius": 900, "log10_per_second": {"r²SCAN+rVV10": 7.0, "HSE06-D3(BJ)": 6.6, "rev-vdW-DF2": 7.2, "RPBE": 7.0, "ωB97M-V": 6.1}, "spread_in_decades": 1.1}, {"celsius": 1100, "log10_per_second": {"r²SCAN+rVV10": 7.8, "HSE06-D3(BJ)": 7.5, "rev-vdW-DF2": 8.0, "RPBE": 7.8, "ωB97M-V": 7.1}, "spread_in_decades": 0.9}]}, {"of": "Backwards from the path's end over the saddle. The molecule can desorb instead, so this doesn't rank gases by how readily they react.", "rates": [{"celsius": 700, "log10_per_second": {"r²SCAN+rVV10": 9.5, "HSE06-D3(BJ)": 9.3, "rev-vdW-DF2": null, "RPBE": null, "ωB97M-V": 8.6}}]}]}, "states": {"about": "All of these are r²SCAN+rVV10's, unless a key names another method. An atom's number is its place in the cell, and a bonded neighbour is any atom within about 1.3 times the sum of the covalent radii, which at a saddle can be a mere contact. Energies count from the surface before the step, with any arriving gas far away. An imaginary wavenumber is from DFT's curvature along a direction that the optimiser's model gave, so its size is a lower limit. Stiff vibrations are the harmonic ones above 1300 cm⁻¹, of the atoms around the reacting bonds alone. A slab's gap and edges are those of the whole thin slab at its k-points, surface states and underside included, so they aren't the material's own. Those points omit Γ, so they can overstate even the slab's gap, and serve only to compare states. Where a molecule has no bound empty level, its LUMO is a state of its box. The dipole is the whole cell's, and is positive where its positive end is on top.", "in_order": [{"state": "the surface before the step", "is": "a minimum", "lengths_Å": {"Ga6–C126": 1.97}, "stiff_vibrations_per_cm": [1443, 1449, 3024, 3104, 3121], "bonded_neighbours_Å": {"Ga6": "C126 1.97, N17 1.98, N16 2.01, N20 2.02", "C126": "H129 1.09, H127 1.09, H128 1.09, Ga6 1.97"}, "bader_charges_e": {"Ga6": 1.54, "C126": -0.42}, "gap_eV": {"r²SCAN+rVV10": 2.58, "HSE06-D3(BJ)": 3.41}, "band_edges_from_the_vacuum_eV": {"r²SCAN+rVV10": {"highest_filled": -6.82, "lowest_empty": -4.24}, "HSE06-D3(BJ)": {"highest_filled": -7.34, "lowest_empty": -3.93}}, "dipole_e_Å": 0.8}, {"state": "the arriving gas", "is": "a molecule of NH₃", "lengths_Å": {"N130–H131": 1.01}, "stiff_vibrations_per_cm": [1670, 1670, 3475, 3593, 3595], "bonded_neighbours_Å": {"N130": "H133 1.01, H131 1.01, H132 1.01", "H131": "N130 1.01"}, "bader_charges_e": {"N130": -1.05, "H131": 0.35}, "homo_lumo_gap_eV": {"r²SCAN+rVV10": 6.24, "HSE06-D3(BJ)": 6.76}}, {"state": "the path's start", "is": "a minimum", "energy_eV": -1.77, "lengths_Å": {"H131–C126": 2.53, "N130–H131": 1.02, "Ga6–C126": 1.98, "N130–Ga6": 3.87}, "bonded_neighbours_Å": {"Ga6": "N17 1.98, N20 2.00, N16 2.00, C126 1.98", "C126": "H128 1.09, H129 1.09, H127 1.09, Ga6 1.98", "N130": "H132 1.02, H131 1.02, H133 1.02, Ga10 2.07", "H131": "N130 1.02"}, "bader_charges_e": {"Ga6": 1.55, "C126": -0.42, "N130": -1.17, "H131": 0.43, "sum over the atoms from the gas": 0.13}, "gap_eV": {"r²SCAN+rVV10": 2.64, "HSE06-D3(BJ)": 3.47}, "dipole_e_Å": 1.24, "other_bonds_since_the_reactants": "Ga10–N130 formed"}, {"state": "the saddle", "is": "a saddle", "energy_eV": -0.31, "lengths_Å": {"H131–C126": 1.29, "N130–H131": 1.51, "Ga6–C126": 2.24, "N130–Ga6": 3.37}, "angles_deg": {"N130–H131–C126": 161, "Ga6–C126–H131": 74}, "imaginary_wavenumber_per_cm": 1016, "bonded_neighbours_Å": {"Ga6": "N20 1.92, N17 1.93, N16 1.96, C126 2.24", "C126": "H129 1.09, H127 1.09, H128 1.10, H131 1.29, Ga6 2.24", "N130": "H132 1.02, H133 1.02, Ga10 1.92", "H131": "C126 1.29"}, "bader_charges_e": {"Ga6": 1.63, "C126": -0.45, "N130": -1.25, "H131": 0.35}, "gap_eV": {"r²SCAN+rVV10": 2.64, "HSE06-D3(BJ)": 3.47}, "dipole_e_Å": 1.12, "other_bonds_since_the_reactants": "Ga10–N130 formed"}, {"state": "the path's end", "is": "a minimum", "energy_eV": -0.71, "lengths_Å": {"H131–C126": 1.1, "N130–H131": 2.4, "Ga6–C126": 2.84, "N130–Ga6": 3.86}, "bonded_neighbours_Å": {"Ga6": "N20 1.89, N17 1.89, N16 1.92", "C126": "H129 1.09, H127 1.09, H128 1.10, H131 1.10", "N130": "H132 1.01, H133 1.01, Ga10 1.86", "H131": "C126 1.10"}, "bader_charges_e": {"Ga6": 1.61, "C126": -0.06, "N130": -1.3, "H131": 0.04}, "gap_eV": {"r²SCAN+rVV10": 2.19, "HSE06-D3(BJ)": 3.13}, "dipole_e_Å": 0.93, "other_bonds_since_the_reactants": "Ga10–N130 formed"}, {"state": "the surface after the step", "is": "a minimum", "lengths_Å": {"N130–Ga6": 3.62}, "stiff_vibrations_per_cm": [1565, 3497, 3582], "bonded_neighbours_Å": {"Ga6": "N20 1.88, N17 1.88, N16 1.91", "N130": "H132 1.01, H133 1.01, Ga10 1.86"}, "bader_charges_e": {"Ga6": 1.58, "N130": -1.3}, "gap_eV": {"r²SCAN+rVV10": 2.26, "HSE06-D3(BJ)": 3.17}, "band_edges_from_the_vacuum_eV": {"r²SCAN+rVV10": {"highest_filled": -6.46, "lowest_empty": -4.19}, "HSE06-D3(BJ)": {"highest_filled": -7.06, "lowest_empty": -3.89}}, "dipole_e_Å": 0.8, "other_bonds_since_the_reactants": "Ga10–N130 formed"}, {"state": "the leaving gas", "is": "a molecule of CH₄", "lengths_Å": {"H131–C126": 1.09}, "bonded_neighbours_Å": {"C126": "H131 1.09, H127 1.09, H128 1.09, H129 1.09", "H131": "C126 1.09"}, "bader_charges_e": {"C126": 0.02, "H131": 0.0}, "homo_lumo_gap_eV": {"r²SCAN+rVV10": 9.73, "HSE06-D3(BJ)": 10.18}}]}, "structures": {"about": "Positions in Å of the reacting groups and the atoms that hold them, with the vacuum along +z. The slab is periodic in its plane, so two bonded atoms may be printed a cell apart. The minima and saddles are r²SCAN+rVV10's.", "the path's start": "Ga6 3.76 3.22 16.68; Ga10 3.87 6.50 16.57; N16 4.70 1.63 15.92; N17 1.96 3.18 15.88; N20 4.76 4.85 16.10; C126 3.71 3.14 18.66; H127 2.87 3.68 19.09; H128 3.62 2.10 19.00; H129 4.65 3.52 19.08; N130 4.02 6.57 18.63; H131 4.01 5.62 19.01; H132 3.27 7.09 19.07; H133 4.90 7.00 18.89", "the saddle": "Ga6 3.78 3.28 16.51; Ga10 3.85 6.49 16.67; N16 4.69 1.64 15.94; N17 1.96 3.19 15.90; N20 4.78 4.85 16.05; C126 3.66 3.24 18.75; H127 2.76 3.33 19.36; H128 3.59 2.21 18.37; H129 4.56 3.22 19.37; N130 3.83 5.99 18.52; H131 3.71 4.48 18.42; H132 3.08 6.39 19.09; H133 4.70 6.16 19.01", "the path's end": "Ga6 3.78 3.25 16.30; Ga10 3.84 6.52 16.75; N16 4.71 1.62 15.92; N17 1.94 3.19 15.89; N20 4.76 4.86 16.10; C126 3.63 2.97 19.13; H127 2.72 2.94 19.72; H128 3.60 2.11 18.44; H129 4.52 2.86 19.75; N130 3.77 6.35 18.61; H131 3.69 3.95 18.65; H132 3.10 6.94 19.09; H133 4.66 6.45 19.09"}, "run_times": ["relaxations with the learned potential PET-MAD and D3(BJ) (129 atoms): 66 s on 8 vCPUs (AMD EPYC).", "search for the step's paths with the learned potential PET-MAD and D3(BJ), 2 runs (133 atoms): 441 to 2,511 s each on 16 vCPUs (AMD EPYC, Intel Xeon).", "r²SCAN+rVV10 relaxation in our DFT code, with the learned potential PET-MAD choosing the steps, 9 runs (128 to 133 atoms): 69 to 212 s each on 16 vCPUs (AMD EPYC, Intel Xeon, Intel Xeon 6975P-C).", "r²SCAN+rVV10 single point in our DFT code, with a search for lower electronic states, 12 runs (128 to 133 atoms): 129 to 467 s each on 16 vCPUs (AMD EPYC, Intel Xeon).", "r²SCAN+rVV10 relaxation of a molecule in our DFT code, with the learned potential PET-MAD choosing the steps, 2 runs (4 to 5 atoms): 22 to 35 s each on 8 vCPUs (AMD EPYC, Intel Xeon).", "r²SCAN+rVV10 single point of a molecule in our DFT code, with a search for lower electronic states, 2 runs (4 to 5 atoms): 16 to 35 s each on 8 vCPUs (AMD EPYC, Intel Xeon).", "r²SCAN+rVV10 search for saddles and their ends in our DFT code, with the learned potential PET-MAD choosing the steps (133 atoms): 1,229 s on 16 vCPUs (Intel Xeon).", "search for the lowest product with the learned potential PET-MAD and D3(BJ), 2 runs (133 atoms): 216 to 290 s each on 16 vCPUs (AMD EPYC).", "rev-vdW-DF2 single point in our DFT code, with a search for lower electronic states, 3 runs (128 to 129 atoms): 101 to 110 s each on 16 vCPUs (AMD EPYC).", "RPBE single point in our DFT code, with a search for lower electronic states, 3 runs (128 to 129 atoms): 97 to 161 s each on 16 vCPUs (AMD EPYC, Intel Xeon).", "HSE06-D3(BJ) single point in our DFT code, with a search for lower electronic states, 2 runs (128 atoms): 29 to 31 s each on one H100.", "ωB97M-V single point in our DFT code, with a search for lower electronic states, 3 runs (128 to 129 atoms): 75 to 78 s each on one H100.", "rev-vdW-DF2 single point of a molecule in our DFT code, with a search for lower electronic states, 2 runs (4 to 5 atoms): 11 to 24 s each on 8 vCPUs (AMD EPYC, Intel Xeon).", "RPBE single point of a molecule in our DFT code, with a search for lower electronic states, 2 runs (4 to 5 atoms): 7 to 14 s each on 8 vCPUs (AMD EPYC, Intel Xeon).", "HSE06-D3(BJ) single point of a molecule in our DFT code, with a search for lower electronic states, 2 runs (4 to 5 atoms): 12 to 27 s each on 8 vCPUs (AMD EPYC, Intel Xeon).", "ωB97M-V single point of a molecule in our DFT code, with a search for lower electronic states, 2 runs (4 to 5 atoms): 30 to 83 s each on 8 vCPUs (AMD EPYC, Intel Xeon).", "HSE06-D3(BJ) single point in our DFT code, with a search for lower electronic states (129 atoms): 1,834 s on 16 vCPUs (Intel Xeon).", "a run of our DFT code that needed more memory, 2 runs (128 to 129 atoms): 1,894 to 3,470 s each on 16 vCPUs (AMD EPYC 9755, Intel Xeon).", "rev-vdW-DF2 single points on 4 structures in our DFT code, with a search for lower electronic states (133 atoms): 593 s on 16 vCPUs (Intel Xeon).", "RPBE single points on 4 structures in our DFT code, with a search for lower electronic states (133 atoms): 595 s on 16 vCPUs (Intel Xeon).", "HSE06-D3(BJ) single points on 4 structures in our DFT code, with a search for lower electronic states (133 atoms): 11,040 s on 16 vCPUs (Intel Xeon).", "ωB97M-V single points on 4 structures in our DFT code, with a search for lower electronic states (133 atoms): 7,151 s on 32 vCPUs (AMD EPYC).", "r²SCAN+rVV10 force constants by finite differences in our DFT code, 5 runs (128 to 133 atoms): 1,025 to 2,840 s each on 16 vCPUs (Intel Xeon).", "r²SCAN+rVV10 force constants by finite differences in our DFT code, 2 runs (4 to 5 atoms): 49 to 164 s each on 8 vCPUs (AMD EPYC, Intel Xeon)."]}